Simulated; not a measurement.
{"formula": "LaIr2Al3", "space_group": "P6/mmm", "property": "electric field gradients and quadrupole couplings", "method": {"name": "r²SCAN", "program": "dft", "known_error": "These runs use's own PAW data, which differ from the ground state's."}, "notes": ["The gradients are for atoms at rest. Vzz is the tensor's principal value of largest size. A coupling is the size of eQVzz/h, for the isotope's tabulated quadrupole moment Q (Stone, IAEA, INDC(NDS)-0833, 2021).", "Spin–orbit coupling is left out, which can move the gradients at and beside Ir. In our tests it moved some heavy elements' by next to nothing, and Bi's in Bi₂Se₃ by over half."], "caution": "Some of these results are doubtful; see the notes after them.", "structure": {"cell": {"a": 5.527, "c": 4.099}, "sites": [["La", "1a", 0, 0, 0], ["Ir", "2c", "1/3", "2/3", 0], ["Al", "3g", 0.5, 0, 0.5]], "relaxed_in": "r²SCAN", "starting_structure": "a calculated one from the Alexandria database"}, "values": {"sites": {"La": {"Vzz_1e21_V_per_m2": 29.8, "asymmetry": 0.0, "isotope": "139La", "quadrupole_coupling_size_MHz": 148, "highest_NQR_line_MHz": 31.8}, "Ir": {"Vzz_1e21_V_per_m2": 3.13, "asymmetry": 0.0, "Vzz_axis": "along c", "isotope": "191Ir", "quadrupole_coupling_size_MHz": 61.8, "highest_NQR_line_MHz": 30.9}, "Al": {"Vzz_1e21_V_per_m2": 3.78, "asymmetry": 0.91, "isotope": "27Al", "quadrupole_coupling_size_MHz": 13.4, "highest_NQR_line_MHz": 3.59}}}, "ground_state": {"method": "r²SCAN", "program": "dft", "energy_above_hull_meV_per_atom": 113, "magnetic_order": "none"}, "notes_on_the_results": {"notes": ["At Ir, a coarser mesh of k-points changes the gradient by 6%.", "By Löwdin's projections in the DFT code, Ir's d orbitals hold 8.16 electrons, and dxy + dx²−y² − (dxz + dyz)/2 − dz² is +0.17, with z along the axis of Vzz. These counts move charge from anions to cations, so they compare only between sites with like neighbours, and to about 0.03 electron. A positive imbalance makes Vzz more positive, but uneven p orbitals, which aren't counted, often outweigh it.", "The gradient at Ir is less sure than the known error says.", "At La and Al, a coarser mesh of k-points may change the gradient by up to a quarter, or by 0.04 × 10²¹ V/m² where it is small.", "Where the asymmetry is near 1, Vzz's sign and axis say little.", "The remaining notes are on the crystal's structure and ground state.", "Another structure of this formula, one from Alexandria in space group Cmcm, lies 101 meV per atom below the crystal."]}, "run_times": {"this_property": ["r²SCAN single point with electric field gradients (6 atoms, 4,500 k-points): 80 s on 4 vCPUs (Intel Xeon).", "r²SCAN single point with electric field gradients on a coarser k-mesh as a check (6 atoms, 2,304 k-points): 13 s on 4 vCPUs (Intel Xeon).", "r²SCAN single point (6 atoms, 972 k-points): 18 s on 4 vCPUs (Intel Xeon).", "Together these used 7.4 vCPU-minutes."]}}